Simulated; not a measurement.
{"series": "About 12 foreign atoms per nm² between two crystals of Ir(111)", "what_changes": "their element", "about": "These values are gathered from the members' own records, and the series may have further members that aren't given here. A pair of members is compared in the methods that have both. The methods disagree on it if two put it in opposite orders, each by more than any stated margin, and it's otherwise too close to tell if one is within that margin. Signs are counted likewise. A percentage is null where the mean size is within the margin. Agreement between methods doesn't show that they're right.", "quantities": [{"quantity": "the specific resistance at 300 K, in fΩ m²", "methods_and_checks": ["Landauer transmission at zero bias between perfect leads, by plane-wave DFT, with every method on one structure. The value is 1/G − (1/G₁ + 1/G₂)/2, where G₁ and G₂ are the ballistic conductances of the two leads alone. A join with foreign atoms is in the lowest form that was found with the conductors' faces free to rearrange, and not as a process would leave it. Leads of one conductor are aligned or twinned, so their clean join has no ordinary grain boundary and little or no resistance, whereas two conductors' has its own. Its values can differ twofold between nearly tied forms, or between repeats. This method missed its lab check. On sharp joins of 27 pairs of elemental metals, the main method differed from the resistances measured in cold, mostly sputtered multilayers by a factor of 1.8 on average, with 16 too high, and several off by over threefold. A magnet counted by a quarter of the sum of its two spins' resistances. Without the 4 pairs that mix most in those samples the mean factor was 1.6. Where two pairs' measurements differ by over 75%, it ordered them rightly 83% of the time. Through a layer of h-BN it was many orders of magnitude under the one measurement, whose transferred sheet may not have been in clean contact. We found no usable measurement for a conducting liner, a residue or a compound's join."], "members": [{"member": "B", "note": "It has 12.1 per nm². From the bottom up, the repeat's layers of atoms around the B are 9 Ir / 9 Ir / 7 B / 9 Ir / 9 Ir, with 2.3, 1.5, 1.5 and 2.3 Å between their mean heights. The plane there that the fewest bonds between the leads' atoms cross has 22% as many as in the lower crystal, counting a bond as fading from 2.8 to 3.13 Å. Other forms, in r²SCAN: 0.98 (0.01 J/m² higher) and 0.855 (0.04 J/m² higher).", "r²SCAN": 0.969, "PBEsol": 0.853, "LAK": 1.07, "PBEsol+SOC": 0.898}, {"member": "C", "note": "It has 12.1 per nm². From the bottom up, the repeat's layers of atoms around the C are 9 Ir / 9 Ir / 1 C / 6 C / 9 Ir / 9 Ir, with 2.3, 1.2, 0.8, 1.3 and 2.3 Å between their mean heights. One plane there is crossed by no bond of under 3.13 Å between the leads' atoms. Other forms, in r²SCAN: 1.21 (0.00 J/m² higher) and 1.08 (0.01 J/m² higher).", "r²SCAN": 1.36, "PBEsol": 1.27, "LAK": 1.5, "PBEsol+SOC": 1.29}, {"member": "Cl", "note": "It has 12.1 per nm². From the bottom up, the repeat's layers of atoms around the Cl are 9 Ir / 9 Ir / 4 Cl / 3 Cl / 9 Ir / 9 Ir, with 2.2, 2.1, 3.2, 1.9 and 2.2 Å between their mean heights. One plane there is crossed by no bond of under 3.13 Å between the leads' atoms. In r²SCAN, PBEsol, LAK and PBEsol+SOC: under 1% of the channels pass, so this is tunnelling, for which the method gives only trends and orders of magnitude. Other forms, in r²SCAN: 73.5 (0.01 J/m² higher) and 167 (0.01 J/m² higher).", "r²SCAN": 103.0, "PBEsol": 73.5, "LAK": 115.0, "PBEsol+SOC": 72.7}, {"member": "F", "note": "It has 12.1 per nm². From the bottom up, the repeat's layers of atoms around the F are 9 Ir / 7 F + 1 Ir / 9 Ir, with 2.0 and 2.0 Å between their mean heights. The plane there that the fewest bonds between the leads' atoms cross has 11% as many as in the lower crystal, counting a bond as fading from 2.8 to 3.13 Å. Other forms, in r²SCAN: 1.26 (0.00 J/m² higher) and 1.86 (0.01 J/m² higher).", "r²SCAN": 1.24, "PBEsol": 1.03, "LAK": 1.42, "PBEsol+SOC": 1.12}, {"member": "H", "note": "It has 12.1 per nm². From the bottom up, the repeat's layers of atoms around the H are 9 Ir / 9 Ir / 7 Ir + 6 H (over 1.1 Å) / 1 H / 9 Ir / 9 Ir, with 2.2, 2.2, 1.4, 0.8 and 2.2 Å between their mean heights. The plane there that the fewest bonds between the leads' atoms cross has 78% as many as in the lower crystal, counting a bond as fading from 2.8 to 3.13 Å. Other forms, in r²SCAN: 0.288 (0.01 J/m² higher) and 0.287 (0.01 J/m² higher).", "r²SCAN": 0.287, "PBEsol": 0.279, "LAK": 0.3, "PBEsol+SOC": 0.311}, {"member": "N", "note": "It has 12.1 per nm². From the bottom up, the repeat's layers of atoms around the N are 9 Ir / 9 Ir / 6 N / 1 N / 9 Ir / 9 Ir, with 2.3, 1.3, 0.7, 1.2 and 2.2 Å between their mean heights. One plane there is crossed by no bond of under 3.13 Å between the leads' atoms. Other forms, in r²SCAN: 1.13 (0.01 J/m² higher) and 1.09 (0.01 J/m² higher).", "r²SCAN": 1.04, "PBEsol": 0.956, "LAK": 1.15, "PBEsol+SOC": 1.02}, {"member": "S", "note": "It has 12.1 per nm². From the bottom up, the repeat's layers of atoms around the S are 9 Ir / 9 Ir / 7 S (over 0.7 Å) / 9 Ir / 9 Ir, with 2.3, 2.0, 1.9 and 2.3 Å between their mean heights. One plane there is crossed by no bond of under 3.13 Å between the leads' atoms. Other forms, in r²SCAN: 1.16 (0.03 J/m² higher) and 1.12 (0.05 J/m² higher).", "r²SCAN": 0.873, "PBEsol": 0.832, "LAK": 0.913, "PBEsol+SOC": 0.878}, {"member": "Si", "note": "It has 12.1 per nm². From the bottom up, the repeat's layers of atoms around the Si are 9 Ir / 9 Ir / 6 Si / 8 Ir + 1 Si / 9 Ir / 9 Ir, with 2.3, 1.9, 1.9, 2.3 and 2.2 Å between their mean heights. One plane there is crossed by no bond of under 3.13 Å between the leads' atoms. Other forms, in r²SCAN: 1.82 (0.04 J/m² higher) and 0.705 (0.06 J/m² higher).", "r²SCAN": 0.99, "PBEsol": 0.967, "LAK": 1.05, "PBEsol+SOC": 1.01}], "agreement": {"margin": 0.02, "all methods": {"on_each_member's_sign": {"agree": 8, "disagree": 0}, "on_each_pair's_order": {"agree": 25, "disagree": 0, "too_close_to_tell": 3}}, "PBEsol against r²SCAN": {"on_each_member's_sign": {"agree": 8, "disagree": 0}, "on_each_pair's_order": {"agree": 27, "disagree": 0, "too_close_to_tell": 1}, "mean_difference": -3.76, "mean_absolute_difference_as_percent_of_the_mean_size": 27.4, "mean_absolute_difference_in_changes_between_members_as_percent_of_their_mean_size": 28.7}, "LAK against r²SCAN": {"on_each_member's_sign": {"agree": 8, "disagree": 0}, "on_each_pair's_order": {"agree": 27, "disagree": 0, "too_close_to_tell": 1}, "mean_difference": 1.58, "mean_absolute_difference_as_percent_of_the_mean_size": 11.5, "mean_absolute_difference_in_changes_between_members_as_percent_of_their_mean_size": 11.7}, "PBEsol+SOC against r²SCAN": {"on_each_member's_sign": {"agree": 8, "disagree": 0}, "on_each_pair's_order": {"agree": 26, "disagree": 0, "too_close_to_tell": 2}, "mean_difference": -3.82, "mean_absolute_difference_as_percent_of_the_mean_size": 27.9, "mean_absolute_difference_in_changes_between_members_as_percent_of_their_mean_size": 29.5}}}, {"quantity": "the least work of separation that was found, with the foreign atoms free to take either face, in J/m²", "methods_and_checks": ["Plane-wave DFT, at 0 K, with the other methods as single points. A join with foreign atoms is in the lowest form that was found with the conductors' faces free to rearrange, and not as a process would leave it. Leads of one conductor are aligned or twinned, so their clean join has no ordinary grain boundary and little or no resistance, whereas two conductors' has its own. Its values can differ twofold between nearly tied forms, or between repeats. The work of separation is the least that was found for a cut at the join, with the foreign atoms free to take any place on either face, so a fast crack may need more. The leads' atoms only relax after each such move, though that can rebuild a face. None comes from or goes to the bulk on parting, so the faces keep any vacancies of the join. Works of adhesion missed our lab check, on 12 similar pairs, nearly all with Cu. Clean cells at 0 K differed from the measurements, most of which were made hot, by 99% of their size on average (10 too high)."], "members": [{"member": "B", "note": "It has 12.1 per nm². From the bottom up, the repeat's layers of atoms around the B are 9 Ir / 9 Ir / 7 B / 9 Ir / 9 Ir, with 2.3, 1.5, 1.5 and 2.3 Å between their mean heights. The plane there that the fewest bonds between the leads' atoms cross has 22% as many as in the lower crystal, counting a bond as fading from 2.8 to 3.13 Å.", "r²SCAN": 4.54, "PBEsol": 4.89, "RPBE": 3.72}, {"member": "C", "note": "It has 12.1 per nm². From the bottom up, the repeat's layers of atoms around the C are 9 Ir / 9 Ir / 1 C / 6 C / 9 Ir / 9 Ir, with 2.3, 1.2, 0.8, 1.3 and 2.3 Å between their mean heights. One plane there is crossed by no bond of under 3.13 Å between the leads' atoms.", "r²SCAN": 3.09, "PBEsol": 3.3, "RPBE": 2.27}, {"member": "Cl", "note": "It has 12.1 per nm². From the bottom up, the repeat's layers of atoms around the Cl are 9 Ir / 9 Ir / 4 Cl / 3 Cl / 9 Ir / 9 Ir, with 2.2, 2.1, 3.2, 1.9 and 2.2 Å between their mean heights. One plane there is crossed by no bond of under 3.13 Å between the leads' atoms. A small or negative work, as in r²SCAN, PBEsol and RPBE, is unsure, since these methods have no long-range dispersion and only r²SCAN relaxed the gap.", "r²SCAN": 0.05, "PBEsol": 0.03, "RPBE": 0.0}, {"member": "F", "note": "It has 12.1 per nm². From the bottom up, the repeat's layers of atoms around the F are 9 Ir / 7 F + 1 Ir / 9 Ir, with 2.0 and 2.0 Å between their mean heights. The plane there that the fewest bonds between the leads' atoms cross has 11% as many as in the lower crystal, counting a bond as fading from 2.8 to 3.13 Å.", "r²SCAN": 1.54, "PBEsol": 1.34, "RPBE": 0.44}, {"member": "H", "note": "It has 12.1 per nm². From the bottom up, the repeat's layers of atoms around the H are 9 Ir / 9 Ir / 7 Ir + 6 H (over 1.1 Å) / 1 H / 9 Ir / 9 Ir, with 2.2, 2.2, 1.4, 0.8 and 2.2 Å between their mean heights. The plane there that the fewest bonds between the leads' atoms cross has 78% as many as in the lower crystal, counting a bond as fading from 2.8 to 3.13 Å.", "r²SCAN": 3.65, "PBEsol": 3.92, "RPBE": 2.83}, {"member": "N", "note": "It has 12.1 per nm². From the bottom up, the repeat's layers of atoms around the N are 9 Ir / 9 Ir / 6 N / 1 N / 9 Ir / 9 Ir, with 2.3, 1.3, 0.7, 1.2 and 2.2 Å between their mean heights. One plane there is crossed by no bond of under 3.13 Å between the leads' atoms.", "r²SCAN": 2.15, "PBEsol": 2.23, "RPBE": 1.18}, {"member": "S", "note": "It has 12.1 per nm². From the bottom up, the repeat's layers of atoms around the S are 9 Ir / 9 Ir / 7 S (over 0.7 Å) / 9 Ir / 9 Ir, with 2.3, 2.0, 1.9 and 2.3 Å between their mean heights. One plane there is crossed by no bond of under 3.13 Å between the leads' atoms. A small or negative work, as in r²SCAN and RPBE, is unsure, since these methods have no long-range dispersion and only r²SCAN relaxed the gap. A negative one can mean that the rearranged halves lie lower, or that the faces repel at that gap in that method.", "r²SCAN": -0.09, "PBEsol": 0.3, "RPBE": -0.66}, {"member": "Si", "note": "It has 12.1 per nm². From the bottom up, the repeat's layers of atoms around the Si are 9 Ir / 9 Ir / 6 Si / 8 Ir + 1 Si / 9 Ir / 9 Ir, with 2.3, 1.9, 1.9, 2.3 and 2.2 Å between their mean heights. One plane there is crossed by no bond of under 3.13 Å between the leads' atoms.", "r²SCAN": 3.71, "PBEsol": 4.04, "RPBE": 2.98}], "agreement": {"margin": 0.05, "all methods": {"on_each_member's_sign": {"agree": 6, "disagree": 1, "too_close_to_tell": 1}, "on_each_pair's_order": {"agree": 27, "disagree": 1}}, "PBEsol against r²SCAN": {"on_each_member's_sign": {"agree": 6, "disagree": 1, "too_close_to_tell": 1}, "on_each_pair's_order": {"agree": 27, "disagree": 1}, "mean_difference": 0.176, "mean_absolute_difference_as_percent_of_the_mean_size": 9.8, "mean_absolute_difference_in_changes_between_members_as_percent_of_their_mean_size": 11.7}, "RPBE against r²SCAN": {"on_each_member's_sign": {"agree": 7, "disagree": 0, "too_close_to_tell": 1}, "on_each_pair's_order": {"agree": 28, "disagree": 0}, "mean_difference": -0.735, "mean_absolute_difference_as_percent_of_the_mean_size": 31.2, "mean_absolute_difference_in_changes_between_members_as_percent_of_their_mean_size": 16.6}}}]}